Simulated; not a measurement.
{"series": "Core levels after a step on bare Pt(111): MF₆ dissociates at its bond to F", "what_changes": "the central atom M", "about": "These values are gathered from the members' own records, and the series may have further members that aren't given here. A pair of members is compared in the methods that have both. The methods disagree on it if two put it in opposite orders, each by more than any stated margin, and it's otherwise too close to tell if one is within that margin. Signs are counted likewise. A percentage is null where the mean size is within the margin. Agreement between methods doesn't show that they're right.", "quantities": [{"quantity": "F 1s binding energy from the Fermi level, in eV", "methods_and_checks": ["Plane-wave PAW DFT in VASP 6.6.1, as the difference of total energies with and without a core hole, corrected on a surface for the hole's periodic images. Each functional takes the same structure, which r²SCAN+rVV10 in our DFT code relaxed, mostly from a learned potential's proposal. Each element's binding energies are tied to one measured line, so the functionals' agreement on their size shows little, and it's their changes between members that test them. The runs have a frozen core, and on our test molecules r²SCAN's 2p shifts of Al, Si, P and S were on average 6 to 7% larger than all-electron PySCF's, by up to 0.6 eV, and some metals' were off by as large a share or more. A small shift whose initial- and final-state parts nearly cancel can be off by a larger one. A member with unlike atoms of an element gives the sort that its note names. Unless the quantity names an element, that atom can be of another element from one member to the next, as the one that binds comes first. Outside metals each face has its own zero, its vacuum level, so a change of binding energy between faces includes that of their potentials, and spectra wouldn't show it as it stands. Members can differ in their site and coverage, and their own records have the known errors."], "members": [{"member": "Mo", "note": "1s of F, bonded to Pt of the surface; its own record has a doubt; its sort is unchecked against measurements", "r²SCAN": 681.3, "RPBE": 681.39, "PBEsol": 681.47}, {"member": "W", "note": "1s of F, bonded to Pt of the surface; its own record has a doubt; its sort is unchecked against measurements", "r²SCAN": 681.28, "RPBE": 681.41, "PBEsol": 681.45}], "agreement": {"margin": 0.1, "all methods": {"on_each_member's_sign": {"agree": 2, "disagree": 0}, "on_each_pair's_order": {"agree": 0, "disagree": 0, "too_close_to_tell": 1}}, "RPBE against r²SCAN": {"on_each_member's_sign": {"agree": 2, "disagree": 0}, "on_each_pair's_order": {"agree": 0, "disagree": 0, "too_close_to_tell": 1}, "mean_difference": 0.11, "mean_absolute_difference_as_percent_of_the_mean_size": 0.0, "mean_absolute_difference_in_changes_between_members_as_percent_of_their_mean_size": null}, "PBEsol against r²SCAN": {"on_each_member's_sign": {"agree": 2, "disagree": 0}, "on_each_pair's_order": {"agree": 0, "disagree": 0, "too_close_to_tell": 1}, "mean_difference": 0.17, "mean_absolute_difference_as_percent_of_the_mean_size": 0.0, "mean_absolute_difference_in_changes_between_members_as_percent_of_their_mean_size": null}}}, {"quantity": "shift from the substrate's own line, of a surface atom that the species has changed, in eV", "methods_and_checks": ["Plane-wave PAW DFT in VASP 6.6.1, as the difference of total energies with and without a core hole, corrected on a surface for the hole's periodic images. Each functional takes the same structure, which r²SCAN+rVV10 in our DFT code relaxed, mostly from a learned potential's proposal. Each element's binding energies are tied to one measured line, so the functionals' agreement on their size shows little, and it's their changes between members that test them. The runs have a frozen core, and on our test molecules r²SCAN's 2p shifts of Al, Si, P and S were on average 6 to 7% larger than all-electron PySCF's, by up to 0.6 eV, and some metals' were off by as large a share or more. A small shift whose initial- and final-state parts nearly cancel can be off by a larger one. A member with unlike atoms of an element gives the sort that its note names. Unless the quantity names an element, that atom can be of another element from one member to the next, as the one that binds comes first. Outside metals each face has its own zero, its vacuum level, so a change of binding energy between faces includes that of their potentials, and spectra wouldn't show it as it stands. Members can differ in their site and coverage, and their own records have the known errors."], "members": [{"member": "Mo", "note": "4f7/2 of surface Pt bonded to 9 Pt, and to F of the species; its own record has a doubt; its sort is unchecked against measurements", "r²SCAN": 0.45, "RPBE": 0.37, "PBEsol": 0.37}, {"member": "W", "note": "4f7/2 of surface Pt bonded to 9 Pt, and to F of the species; its own record has a doubt; its sort is unchecked against measurements", "r²SCAN": 0.47, "RPBE": 0.39, "PBEsol": 0.38}], "agreement": {"margin": 0.1, "all methods": {"on_each_member's_sign": {"agree": 2, "disagree": 0}, "on_each_pair's_order": {"agree": 0, "disagree": 0, "too_close_to_tell": 1}}, "RPBE against r²SCAN": {"on_each_member's_sign": {"agree": 2, "disagree": 0}, "on_each_pair's_order": {"agree": 0, "disagree": 0, "too_close_to_tell": 1}, "mean_difference": -0.08, "mean_absolute_difference_as_percent_of_the_mean_size": 17.4, "mean_absolute_difference_in_changes_between_members_as_percent_of_their_mean_size": null}, "PBEsol against r²SCAN": {"on_each_member's_sign": {"agree": 2, "disagree": 0}, "on_each_pair's_order": {"agree": 0, "disagree": 0, "too_close_to_tell": 1}, "mean_difference": -0.085, "mean_absolute_difference_as_percent_of_the_mean_size": 18.5, "mean_absolute_difference_in_changes_between_members_as_percent_of_their_mean_size": null}}}]}